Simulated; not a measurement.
{"step": "NH3* + O* → NH2* + OH*", "face": "Cu(111)", "about": "Part of a network of reactions for the thermal atomic layer deposition of Cu on itself. The slab was cut from the crystal at rev-vdW-DF2's lattice (a = 3.608 Å), and is 6.2 Å thick, with its lowest 50% of atoms held. In rev-vdW-DF2's tests of this slab with Cl, CO and an adatom, a finer k-mesh than the energies' moved an energy of adsorption by up to 0.02 eV (1.4%), a wider cell (where the site was the same) by 0.03 eV (2.2%), and more held layers by 0.04 eV (3.0%), where the percentages are of those energies' mean size.", "method": "Plane-wave PAW DFT in our DFT code. rev-vdW-DF2 made the structures and vibrations, from starts that learned potentials proposed, and r²SCAN+rVV10, optB88-vdW and RPBE are single points on those structures. optB88-vdW is close kin to rev-vdW-DF2, so their agreement shows little, and RPBE has no dispersion, so it binds large fragments too weakly. A star marks what is adsorbed. Each fragment is alone in its cell on a clean face, where a film that grows is crowded and rough. Energies are electronic, with no zero-point energy unless they say so. The slab is Cu64, with its lowest 32 atoms held, in a cell of 0.90 nm² by 22.5 Å, with a dipole correction. Its k-mesh is 2×2 shifted for structures and 4×4 shifted for energies, which are extrapolated from a Gaussian smearing of 0.2 eV. Each energy had a search for lower electronic states. rev-vdW-DF2's also tested for a magnet, and the other methods have spin only where it found one. Wavenumbers are with the slab held still, so by the reduced mass the stretch of a bond to one of its atoms is too low, by up to about half where that atom is much the lighter. Reactants and products are each at their lowest found, and apart, from runs that aren't among those timed here. Atoms count as bonded within 1.22 times the sum of their covalent radii plus 0.1 Å, and hollows of different stacking aren't told apart.", "search": "The learned potential PET-MAD began 18 scans and 40 guesses with the bonds half made, and refined the lowest, which it also tried at 24 other places. Another learned potential climbed from 32 copies of the lowest tops. DFT tried 4 of the lowest paths, and a lower one may exist. Moves between sites and conformers are taken to be faster than the step. One calculator jumped between all these structures, which is the likely cause of any warning on its trajectory's energy.", "known_errors": ["Against 15 barriers of small molecules on Ru, Rh, Ir and NiAl, derived from measurements (three are those of functionals that match molecular beams, one of them RPBE), the mean absolute error was 0.41 eV (46% of the mean size) in rev-vdW-DF2, 0.50 (55%) in r²SCAN+rVV10, 0.35 (39%) in optB88-vdW and 0.16 (18%) in RPBE. On average rev-vdW-DF2 put the 7 from the gas 0.56 eV (77%) too low, the 5 splittings on the surface 0.29 eV (31%) too low and the 3 recombinations 0.28 eV (22%) too high. In rev-vdW-DF2, 29 differences between them of over 0.2 eV (0.87 on average) were 58% off, and 86% had the right sign. So rev-vdW-DF2 missed our pass mark (0.2 eV and 25%, with differences under 50% off and 85% right in sign). RPBE met it. Trends between faces are barely tested. No measured case had a halogen, a precursor or a large ligand, or was on Mo or a silicide.", "A random 162 steps were searched again on PET-MAD alone, about three times as hard and from another seed. In rev-vdW-DF2 its top was over 0.1 eV lower (about 14% of a typical barrier) in 24, and that much higher in 11. Only 10 of the lower ones were converged saddles that lead to the products, and those were at most 0.5 eV lower.", "As a test of the program alone, VASP made r²SCAN+rVV10 single points on the same structures for 1099 steps of smaller fragments without spin. Its barriers differed from our DFT code's by a mean 0.004 eV (0.6% of their mean size), and by at most 0.03."], "outcome": "The top is a saddle that was converged on DFT's forces, with a negative curvature along its mode. DFT relaxations from its two sides gave the structures before and after it. Those could stop at 0.05 eV/Å, so either may be a shelf and no true minimum.", "top_above_the_reactants_eV": {"rev-vdW-DF2": 0.52, "r²SCAN+rVV10": 0.48, "optB88-vdW": 0.5, "RPBE": 0.55, "range": "0.07 eV, 14% of their mean size (0.04 eV without RPBE)"}, "reaction_energy_eV": {"rev-vdW-DF2": -0.02, "r²SCAN+rVV10": -0.14, "optB88-vdW": -0.01, "RPBE": 0.13, "range": "0.27 eV, of values near zero (0.13 eV without RPBE)", "signs": "differ, but only by RPBE's"}, "rates": {"about": "By transition-state theory, at kT/h over the highest in free energy of the top and the two sides, with no tunnelling, diffusion or count of equivalent paths. Where two fragments meet, a constant is per site, and is to be multiplied by both coverages. The adsorbate's atoms vibrate harmonically on a rigid slab, with imaginary modes and those under 50 cm⁻¹ raised to that, which understates the entropy of what is loosely bound.", "°C": [200, 300, 400], "forward": {"rev-vdW-DF2_zero_point_change_to_the_top_eV": -0.1, "rev-vdW-DF2_prefactor_over_the_top_at_300_°C_per_s": "5.0e+12", "log10_rate_constant_per_s": {"rev-vdW-DF2": [8.2, 9.1, 9.7], "r²SCAN+rVV10": [8.6, 9.3, 9.9], "optB88-vdW": [8.4, 9.2, 9.8], "RPBE": [7.8, 8.7, 9.4], "range": [0.8, 0.6, 0.5], "range_without_RPBE": [0.4, 0.2, 0.2]}}, "backward": {"rev-vdW-DF2_zero_point_change_to_the_top_eV": -0.05, "rev-vdW-DF2_prefactor_over_the_top_at_300_°C_per_s": "4.4e+13", "log10_rate_constant_per_s": {"rev-vdW-DF2": [8.4, 9.4, 10.1], "r²SCAN+rVV10": [7.5, 8.6, 9.4], "optB88-vdW": [8.7, 9.6, 10.3], "RPBE": [9.7, 10.4, 10.9], "range": [2.2, 1.8, 1.5], "range_without_RPBE": [1.2, 1.0, 0.9]}}}, "in_rev-vdW-DF2": {"apart": {"NH3*": "N to 1 Cu", "O*": "O to 3 Cu", "NH2*": "N to 2 Cu", "OH*": "O to 3 Cu"}, "along_the_path": {"before": {"eV_against_the_top_on_the_structures_mesh": -0.78, "parting_N1–H4_Å": 1.03, "forming_H4–O5_Å": 2.03, "bonded": "N to 1 Cu; O to 3 Cu"}, "top": {"eV_against_the_top_on_the_structures_mesh": 0.0, "parting_N1–H4_Å": 2.49, "forming_H4–O5_Å": 0.98, "bonded": "N to 1 Cu; O to 3 Cu"}, "after": {"eV_against_the_top_on_the_structures_mesh": -0.51, "parting_N1–H4_Å": 4.12, "forming_H4–O5_Å": 0.97, "bonded": "N to 2 Cu; O to 3 Cu"}}, "at_the_top": {"bonds_to_the_slab_Å": {"N1–Cu(s)": [1.9], "O5–Cu(s)": [1.99, 1.99, 2.11]}, "own_bonds_Å": {"N1–H2": 1.03, "N1–H3": 1.03, "H4–O5": 0.98}, "bader_charge_e": -0.96, "bader_charges_e": {"N1": -1.06, "H2": 0.33, "H3": 0.33, "H4": 0.58, "O5": -1.14}, "work_function_eV": {"clean": 5.02, "with_it": 4.68}, "d_band_centre_of_the_bonded_atoms_when_clean_eV": -2.44, "largest_move_of_a_slab_atom_Å": 0.14, "wavenumbers_cm-1": "133i 41 95 226 280 359 445 506 556 649 665 1491 3337 3432 3509", "structure_Å": "N1 0.00 0.00 2.01; H2 -0.03 -0.93 2.44; H3 0.79 0.49 2.44; H4 -2.15 1.24 2.12; O5 -2.64 1.52 1.31; Cu(s) -0.17 0.10 0.12; Cu(s) -2.81 0.03 0.01; Cu(s) -4.12 2.38 0.08; Cu(s) -1.43 2.41 0.01"}}, "notes_on_the_results": {"doubts": ["The minimum just before the top, with the reactants side by side, lies 0.27 eV below them apart, so the barrier from there is that much higher."]}, "run_times": ["a search for a fragment's poses with the learned potential PET-MAD (68 atoms): 130 s on 16 vCPUs (Intel Xeon).", "a search for a step's saddles with the learned potential PET-MAD (69 atoms): 1,189 s on 16 vCPUs (AMD EPYC).", "rev-vdW-DF2 search for a saddle and its ends in our DFT code, with the learned potential PET-MAD choosing the steps, 2 runs (69 atoms): 448 to 964 s each on 16 vCPUs (AMD EPYC).", "rev-vdW-DF2 relaxation of a slab in our DFT code (64 atoms): 33 s on 16 vCPUs (AMD EPYC).", "rev-vdW-DF2 single point on a slab in our DFT code, with a search for lower electronic states, 3 runs (64 to 69 atoms): 61 to 349 s each on 16 vCPUs (AMD EPYC, Intel Xeon).", "r²SCAN+rVV10 single point on a slab in our DFT code, with a search for lower electronic states, 2 runs (64 to 69 atoms): 156 to 160 s each on 16 vCPUs (AMD EPYC).", "optB88-vdW single point on a slab in our DFT code, with a search for lower electronic states, 2 runs (64 to 69 atoms): 51 to 54 s each on 16 vCPUs (AMD EPYC).", "RPBE single point on a slab in our DFT code, with a search for lower electronic states, 2 runs (64 to 69 atoms): 42 to 75 s each on 16 vCPUs (AMD EPYC).", "searches for saddles and their ends with a learned potential, and not DFT (69 atoms): 17 s on one shared H100.", "rev-vdW-DF2 force constants of an adsorbate by finite differences in our DFT code (69 atoms): 1,035 s on 16 vCPUs (Intel Xeon)."]}